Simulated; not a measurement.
{"formula": "MgCu2In", "space_group": "P6_3/mmc", "property": "electric field gradients and quadrupole couplings", "method": {"name": "r²SCAN", "program": "dft", "known_error": "In our tests on 74 crystals, 83 quadrupole couplings of various elements lay typically 10% from the measured ones, and within 25% four times in five, though small ones can be far off."}, "notes": ["The gradients are for atoms at rest. Vzz is the tensor's principal value of largest size. A coupling is the size of eQVzz/h, for the isotope's tabulated quadrupole moment Q (Stone, IAEA, INDC(NDS)-0833, 2021).", "Spin–orbit coupling is left out, which can move the gradients at and beside In. In our tests it moved some heavy elements' by next to nothing, and Bi's in Bi₂Se₃ by over half."], "caution": "Some of these results are doubtful; see the notes after them.", "structure": {"cell": {"a": 4.372, "c": 7.965}, "sites": [["Mg", "2c", "1/3", "2/3", 0.25], ["Cu", "4f", "1/3", "2/3", 0.5924], ["In", "2a", 0, 0, 0]], "relaxed_in": "r²SCAN", "starting_structure": "a calculated one from the Alexandria database"}, "values": {"sites": {"Mg": {"Vzz_1e21_V_per_m2": -0.69, "asymmetry": 0.0, "isotope": "25Mg", "quadrupole_coupling_size_MHz": 3.32, "highest_NQR_line_MHz": 0.995}, "Cu": {"Vzz_1e21_V_per_m2": -1.94, "asymmetry": 0.0, "Vzz_axis": "along c (along its bonds to Cu and Mg)", "isotope": "63Cu", "quadrupole_coupling_size_MHz": 10.3, "highest_NQR_line_MHz": 5.15}, "In": {"Vzz_1e21_V_per_m2": 20.9, "asymmetry": 0.0, "isotope": "115In", "quadrupole_coupling_size_MHz": 391, "highest_NQR_line_MHz": 65.2}}}, "ground_state": {"method": "r²SCAN", "program": "dft", "energy_above_hull_meV_per_atom": 21, "magnetic_order": "none"}, "notes_on_the_results": {"notes": ["At Cu, a coarser mesh of k-points changes the gradient by 7%.", "By Löwdin's projections, Cu's d orbitals hold 9.80 electrons, and dxy + dx²−y² − (dxz + dyz)/2 − dz² is −0.02, with z along the axis of Vzz. These counts move charge from anions to cations, so they compare only between sites with like neighbours, and to about 0.03 electron. A positive imbalance makes Vzz more positive, but uneven p orbitals, which aren't counted, often outweigh it.", "At Mg and In, a coarser mesh of k-points may change the gradient by up to a quarter, or by 0.04 × 10²¹ V/m² where it is small.", "The remaining notes are on the crystal's structure and ground state.", "Learned potentials relaxed some other structures of this formula and put them higher, and DFT didn't calculate them, so one may still be lower."]}, "run_times": {"this_property": ["r²SCAN single point with electric field gradients (8 atoms, 3,971 k-points): 15 s on 16 vCPUs (AMD EPYC).", "r²SCAN single point with electric field gradients (8 atoms, 1,800 k-points): 30 s on 4 vCPUs (AMD EPYC).", "r²SCAN single point (8 atoms, 847 k-points): 19 s on 4 vCPUs (AMD EPYC).", "Together these used 7.3 vCPU-minutes."]}}